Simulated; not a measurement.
{"formula": "Ba3AlSb3", "space_group": "Cmce", "property": "relaxed structure and formation energy", "method": {"name": "r²SCAN+rVV10", "program": "dft", "known_error": "On compounds with a large volume per atom in our tests, it missed measured formation enthalpies by 0.06 eV per atom and volumes by 1.7% on average. Its competing phases and elements may have used one too. Put on one zero, their energies agreed within 0.13 meV per atom in nine of ten, but about one magnetic run in fifty ended in another state."}, "notes": ["A learned potential took the relaxation's first steps, and DFT finished it. No distortion of lower symmetry was looked for, except any that an order of spins or orbitals brings, so the crystal may be unstable against one.", "The values with spin–orbit coupling rest on a further run, with no atom moved. All the others leave it out.", "The hull is built from a list of measured and predicted phases of these elements, in the same method. Most of those were relaxed by a learned potential and then loosely by DFT, which in a few left the potential's cell as it was.", "A label such as Ba1 counts that element's sites, in the structure's order.", "The formation energy is relative to bcc Ba, fcc Al and rhombohedral Sb.", "Without spin–orbit coupling, a narrow gap in r²SCAN+rVV10 of a compound of Sb, Te, Hg or Tl can be too wide as well as too narrow.", "With spin–orbit coupling a gap in r²SCAN+rVV10 is usually too narrow, so it needn't be nearer the real one than the gap without."], "caution": "Some of these results are doubtful; see the notes after them.", "structure": {"cell": {"a": 21.16, "b": 7.212, "c": 14.128}, "sites": [["Ba", "8f", 0, 0.1845, 0.1483], ["Ba", "16g", 0.1744, 0.1941, 0.8707], ["Al", "8d", 0.415, 0, 0], ["Sb", "8f", 0, 0.2049, 0.3989], ["Sb", "16g", 0.1589, 0.1996, 0.6197]], "relaxed_in": "r²SCAN+rVV10", "before_relaxation": {"source": "a calculated one from the Materials Project", "space_group": "Cmce", "cell": {"a": 21.377, "b": 7.271, "c": 14.246}, "sites": [["Ba", "8f", 0, 0.1843, 0.1477], ["Ba", "16g", 0.1746, 0.1948, 0.8708], ["Al", "8d", 0.4149, 0, 0], ["Sb", "8f", 0, 0.2021, 0.3989], ["Sb", "16g", 0.1587, 0.1996, 0.6193]]}}, "values": {"formation_energy_eV_per_atom": -1.136, "energy_above_hull_meV_per_atom": 0, "cohesive_energy_eV_per_atom": 3.82, "band_gap_eV": 0.72, "gap_is_direct": true, "least_direct_gap_eV": 0.72, "density_g_per_cm3": 4.96, "volume_Å3_per_atom": 38.5, "magnetic_order": "none", "formation_energy_with_spin_orbit_eV_per_atom": -1.137, "band_gap_with_spin_orbit_eV": 0.58, "least_direct_gap_with_spin_orbit_eV": 0.58, "dimensions_of_bonding": 3, "is_polar": false, "nearest_neighbours_Å": {"Al–Sb": 2.72, "Ba–Al": 3.43, "Ba–Sb": 3.49}, "neighbours": {"Ba1": "6 Sb at 3.49 to 3.81 Å and 2 Al at 3.58 Å", "Ba2": "1 Al at 3.43 Å and 6 Sb at 3.53 to 3.78 Å", "Al": "4 Sb (2 at 2.72 and 2 at 2.73 Å) and 4 Ba (2 at 3.43 and 2 at 3.58 Å)", "Sb1": "2 Al at 2.73 Å (82° apart) and 6 Ba at 3.52 to 3.81 Å", "Sb2": "1 Al at 2.72 Å and 6 Ba at 3.49 to 3.66 Å"}, "shortest_distances_of_other_pairs_Å": {"Al–Al": 3.6}, "lowest_mixture_of_other_formulas": [{"formula": "Ba7Al4Sb9", "space_group": "Pmmn", "share_of_atoms": 0.525, "formation_energy_eV_per_atom": -0.989, "structure_is_from": "the Materials Project"}, {"formula": "Ba14AlSb11", "space_group": "I4_1/acd", "share_of_atoms": 0.455, "formation_energy_eV_per_atom": -1.291, "structure_is_from": "the Materials Project"}, {"formula": "Al", "share_of_atoms": 0.02}], "energy_above_that_mixture_meV_per_atom": -29}, "measured": ["Measured: density 4.998 g/cm³ (orthorhombic, calculated from the unit cell, X-ray diffraction)."], "notes_on_the_results": {"notes": ["Learned potentials relaxed some other structures of this formula and put them higher, and DFT didn't calculate them, so one may still be lower. The nearest is in space group Pnma, and is estimated to lie about 40 meV per atom higher.", "The relaxed crystal is itself among the listed phases, one from the Materials Project, and the Materials Project or the COD lists a sample in its space group.", "No moments survive from a start with parallel spins.", "The band gap is direct, at Γ.", "Its band edges weren't searched for again with spin–orbit coupling, so its gap with that may be too wide."]}, "run_times": {"relaxation_and_ground_state": ["The learned potential PET-MAD, first guess at the structure, which DFT may not use (28 atoms): 15 s on 4 vCPUs (AMD EPYC).", "r²SCAN+rVV10 single point (28 atoms, 12 k-points, spin-polarised): 15 s on 16 vCPUs (AMD EPYC).", "r²SCAN+rVV10 single point (28 atoms, 12 k-points): 38 s on 4 vCPUs (Intel Xeon).", "r²SCAN+rVV10 relaxation, 2 runs (28 atoms): 16 s (45 k-points, 2 steps) and 29 s (16 k-points, 6 steps) on 16 vCPUs (AMD EPYC).", "r²SCAN+rVV10 single point with band energies, 2 runs (28 atoms, 24 k-points): 17 s (bands at 4 k-points) and 47 s (bands at 49 k-points) on 16 vCPUs.", "r²SCAN+rVV10+SOC single point with band energies (28 atoms, 12 k-points, bands at 7 k-points): 49 s on 16 vCPUs (AMD EPYC).", "Together these used 50 vCPU-minutes."]}}